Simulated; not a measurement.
{"formula": "Na3PuI6", "space_group": "C2", "property": "electric field gradients and quadrupole couplings", "method": {"name": "r²SCAN+U (U = 1 eV on Pu)", "program": "dft", "known_error": "In our tests on 74 crystals, none a known magnet or with a U, 83 quadrupole couplings lay typically 10% from the measured ones, but small ones can be far off, and in four salts with nearly degenerate d orbitals Fe's Mössbauer splittings were mostly 1.6 to 3 times too large."}, "notes": ["The gradients are for atoms at rest. Vzz is the tensor's principal value of largest size. A coupling is the size of eQVzz/h, for the isotope's tabulated quadrupole moment Q (Stone, IAEA, INDC(NDS)-0833, 2021). A site's number counts its element's sites in the structure's order.", "Spin–orbit coupling is left out, which can move the gradients at and beside Pu and I. In our tests it moved some heavy elements' by next to nothing, and Bi's in Bi₂Se₃ by over half.", "The remaining notes are on the crystal's structure and ground state.", "r²SCAN+U can choose the wrong magnetic order, or give one to a crystal that really has none."], "caution": "Some of these results are doubtful; see the notes after them.", "structure": {"cell": {"a": 7.931, "b": 13.654, "c": 7.897, "beta": 109.85}, "sites": [["Na", "2a", 0, 0, 0], ["Na", "2a", 0, 0.3341, 0], ["Na", "2b", 0, 0.8356, 0.5], ["Pu", "2a", 0, 0.6656, 0], ["I", "4c", 0.2394, 0.8281, 0.2452], ["I", "4c", 0.2413, 0.6688, 0.7603], ["I", "4c", 0.2454, 0.5032, 0.2409]], "relaxed_in": "r²SCAN+U (U = 1 eV on Pu)", "starting_structure": "a calculated one, made by putting other elements into a structure from the Materials Project or the Crystallography Open Database and relaxing it with the learned potential PET-OMat"}, "values": {"sites": {"Na1": {"Vzz_1e21_V_per_m2": -0.106, "asymmetry": 0.61, "isotope": "23Na", "quadrupole_coupling_size_MHz": 0.268, "highest_NQR_line_MHz": 0.142}, "Na2": {"Vzz_1e21_V_per_m2": 0.3, "asymmetry": 0.12, "isotope": "23Na", "quadrupole_coupling_size_MHz": 0.751, "highest_NQR_line_MHz": 0.376}, "Na3": {"Vzz_1e21_V_per_m2": -0.183, "asymmetry": 0.27, "isotope": "23Na", "quadrupole_coupling_size_MHz": 0.461, "highest_NQR_line_MHz": 0.233}, "Pu": {"Vzz_1e21_V_per_m2": null}, "I1": {"Vzz_1e21_V_per_m2": -9.23, "asymmetry": 0.85, "Vzz_axis": "towards a neighbouring Na", "isotope": "127I", "quadrupole_coupling_size_MHz": 154, "highest_NQR_line_MHz": 41.6}, "I2": {"Vzz_1e21_V_per_m2": -8.49, "asymmetry": 0.93, "isotope": "127I", "quadrupole_coupling_size_MHz": 141, "highest_NQR_line_MHz": 37.8}, "I3": {"Vzz_1e21_V_per_m2": 15.3, "asymmetry": 0.11, "Vzz_axis": "along its bonds to Na and Pu", "isotope": "127I", "quadrupole_coupling_size_MHz": 255, "highest_NQR_line_MHz": 76.4}}}, "ground_state": {"method": "r²SCAN+U", "program": "dft", "energy_above_hull_meV_per_atom": 3, "magnetic_order": "ferromagnetic", "kind_of_order_is_decided_in_this_method": false}, "notes_on_the_results": {"notes": ["In 10²¹ V/m², Vzz comes out as +6.08 (asymmetry 0.91) at Pu. That isn't given as a value, since the f shell may be partly filled, and this calculation can't be relied on for which of its orbitals are filled.", "By Löwdin's projections, I1's p orbital along the axis of Vzz holds 1.86 electrons, and the two across it 1.80 each on average; I2's p orbital along the axis of Vzz holds 1.86 electrons, and the two across it 1.80 each on average; I3's p orbital along the axis of Vzz holds 1.75 electrons, and the two across it 1.86 each on average. These counts move charge from anions to cations, so they compare only between sites with like neighbours, and to about 0.03 electron. In our tests an imbalance of under 0.2 electron followed the gradient poorly.", "The gradients are those of the magnetic state, whose order, uneven filling of the orbitals or slight distortion can give a site a gradient or an asymmetry that the structure's symmetry forbids. Where it makes a site's atoms differ, the largest is given. Vzz runs from −9.23 to −6.68 at I1, from −8.49 to +8.21 at I2 and from +11.8 to +15.3 at I3. An NQR line leaves out the hyperfine field of that order, which would split it.", "Where the asymmetry is near 1, Vzz's sign and axis say little.", "The remaining notes are on the crystal's structure and ground state.", "The ground state's moments on plutonium are the spins alone, without the orbital moments that spin–orbit coupling brings. The real moments on plutonium, and their order, may be quite different, or they may vanish.", "The magnetic order is undecided, since the lowest states are too close to rank with confidence. The spins lie 7.9 Å or more apart and hardly couple, so they would be paramagnetic at all but the lowest temperatures.", "The gap depends on the order: in r²SCAN+U and on the same k-points, another state, with opposed spins and no net moment, has a gap that is 0.12 eV wider.", "The electrons with a U may settle in several states, and this is the lowest that a search found in this cell."]}, "run_times": {"this_property": ["r²SCAN+U single point with electric field gradients (10 atoms, 120 k-points, spin-polarised): 50 s on 16 vCPUs (AMD EPYC).", "r²SCAN+U single point (10 atoms, 120 k-points, spin-polarised): 2.3 min on 16 vCPUs (Intel Xeon).", "Together these used 50 vCPU-minutes."]}}